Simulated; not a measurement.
{"formula": "CrP4", "space_group": "C2/c", "property": "relaxed structure and formation energy", "method": {"name": "r²SCAN", "program": "dft", "known_error": "On magnetic metals in our tests, it missed measured formation enthalpies by 0.08 eV per atom and volumes by 2% on average. Its competing phases and elements may have used any of our builds. Put on one zero, their energies agreed within 0.13 meV per atom in nine of ten, but about one magnetic run in fifty ended in another state."}, "notes": ["A learned potential took the relaxation's first steps, and DFT finished it. No distortion of lower symmetry was looked for, except any that an order of spins or orbitals brings, so the crystal may be unstable against one.", "The hull is built from a list of measured and predicted phases of these elements, in the same method. Most of those were relaxed by a learned potential and then loosely by DFT, which in a few left the potential's cell as it was.", "In our tests the cohesive energies of 22 transition metals missed by 0.4 eV per atom on average, and a compound carries its elements' errors in proportion.", "The states at the Fermi level are averaged over about 0.1 eV.", "A label such as Cr1 counts that element's sites, in the structure's order.", "A crystal with this formula and space group has been made, but this one began from another, predicted structure, and needn't have the same arrangement of atoms.", "The formation energy is relative to antiferromagnetic bcc Cr and black P (measured enthalpies usually start from red P or else from white P, which lies higher).", "r²SCAN puts the magnetic metals Cr, Fe and Co too low in energy beside many of their compounds, so one that has been made can seem unstable, most of all where that element is among its competing phases. In our tests, the formation energies of CoSb, Co₂P, Zr₂Co, HfCo₂, FeGe, FeSi and Cr₃Si lay about 0.1 to 0.2 eV per atom above measured ones, but those of Pt's alloys with Cr or Fe (CrPt₃, FePt, FePt₃ and Fe₃Pt) lay about as far below.", "r²SCAN can give a metal moments that are too large, or that the real one lacks, and can choose the wrong order."], "structure": {"cell": {"a": 10.831, "b": 5.166, "c": 22.537, "beta": 96.15}, "sites": [["Cr", "8f", 0.0682, 0.1137, 0.433], ["Cr", "8f", 0.1823, 0.321, 0.3155], ["P", "8f", 0.023, 0.0347, 0.3292], ["P", "8f", 0.0263, 0.3685, 0.8], ["P", "8f", 0.0834, 0.1799, 0.5383], ["P", "8f", 0.0871, 0.4215, 0.0747], ["P", "8f", 0.1596, 0.4831, 0.6692], ["P", "8f", 0.1704, 0.1385, 0.2135], ["P", "8f", 0.2206, 0.1956, 0.9505], ["P", "8f", 0.2257, 0.4065, 0.4186]], "relaxed_in": "r²SCAN", "before_relaxation": {"source": "a guess, made by putting other elements into another crystal's structure, and relaxing or resizing it with learned potentials", "space_group": "C2/c", "cell": {"a": 10.734, "b": 5.17, "c": 22.073, "beta": 94.49}, "sites": [["Cr", "8f", 0.0721, 0.116, 0.4306], ["Cr", "8f", 0.1818, 0.3057, 0.3175], ["P", "8f", 0.0223, 0.0208, 0.3289], ["P", "8f", 0.0279, 0.3859, 0.7999], ["P", "8f", 0.0823, 0.1796, 0.5387], ["P", "8f", 0.0842, 0.4207, 0.0745], ["P", "8f", 0.1606, 0.4925, 0.6692], ["P", "8f", 0.17, 0.128, 0.214], ["P", "8f", 0.2233, 0.1956, 0.9512], ["P", "8f", 0.2289, 0.4086, 0.4172]]}}, "values": {"formation_energy_eV_per_atom": -0.299, "energy_above_hull_meV_per_atom": 19, "cohesive_energy_eV_per_atom": 3.71, "band_gap_eV": 0.0, "states_at_fermi_level_per_eV_per_atom": 0.19, "unenhanced_sommerfeld_coefficient_mJ_per_K2_per_mol_of_atoms": 0.45, "density_g_per_cm3": 3.73, "volume_Å3_per_atom": 15.67, "magnetic_order": "antiferromagnetic", "kind_of_order_is_decided_in_this_method": true, "net_moment_μB_per_formula_unit": 0.0, "dimensions_of_bonding": 3, "is_polar": false, "nearest_neighbours_Å": {"P–P": 2.18, "Cr–P": 2.3}, "neighbours": {"Cr1": "6 P at 2.30 to 2.39 Å [CrP₆ octahedron, angles 78 to 97°]", "Cr2": "6 P at 2.32 to 2.47 Å [CrP₆ octahedron, angles 81 to 99°]", "P1, P3, P6 and P8": "2 P at 2.18 to 2.27 Å and 2 Cr at 2.32 to 2.47 Å", "P2, P4 and P5": "3 P at 2.19 to 2.30 Å and 1 Cr at 2.31 to 2.33 Å", "P7": "3 P (1 at 2.18, 1 at 2.30 and 1 at 2.32 Å) and 1 Cr at 2.30 Å"}, "shortest_distances_of_other_pairs_Å": {"Cr–Cr": 3.22}, "lowest_mixture_of_other_formulas": [{"formula": "CrP2", "space_group": "Pnnm", "share_of_atoms": 0.6, "formation_energy_eV_per_atom": -0.419, "structure_is_by_analogy": true}, {"formula": "P", "space_group": "P2/c", "share_of_atoms": 0.4, "formation_energy_eV_per_atom": -0.02, "lies_below_the_elements_reference": true}], "energy_above_that_mixture_meV_per_atom": -40}, "notes_on_the_results": {"notes": ["Through its 6 P, Cr1 shares edges with 2 Cr. Through its 6 P, Cr2 shares an edge with 1 Cr, and corners with 2 Cr (Cr–P–Cr 122°).", "The crystal lies 19 meV per atom above another structure of this formula, one built by analogy with a form of MnP₄, in space group C2/c too but with its atoms arranged differently. That structure has a formation energy of −0.319 eV per atom and 15.7 Å³ per atom, and is listed with 30 atoms in its primitive cell. On its own mesh of k-points, that structure's gap is zero in r²SCAN (a full calculation may find another magnetic order, and a gap that differs by about 1 eV).", "The relaxed crystal is itself among the listed phases."]}, "run_times": {"relaxation_and_ground_state": ["The learned potential PET-OMat, first guess at the structure, which DFT may not use (40 atoms): 11 s on 4 vCPUs (AMD EPYC).", "r²SCAN single point, 39 runs: from 13 s (40 atoms, 80 k-points, light settings) to 3.7 min (160 atoms, 20 k-points, spin-polarised, light settings) on 16 vCPUs, summing to 34 min.", "r²SCAN relaxation, 8 runs (40 atoms, 80 k-points, spin-polarised): from 40 s to 3.6 min (both of those: 7 steps) on 16 vCPUs, summing to 20 min.", "r²SCAN single point with band energies (40 atoms, 160 k-points, bands at 284 k-points, spin-polarised): 6.4 min on 16 vCPUs (Intel Xeon).", "Together these used 16 vCPU-hours."]}}